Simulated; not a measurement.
{"formula": "CaAgSb", "space_group": "Pnma", "property": "point defect", "of": {"defect": "Sn on Sb's site"}, "method": {"name": "r²SCAN supercell at one k-point, searched from several starting structures in PBEsol, corrected for its size, and set against HSE06's band edges", "program": "VASP 6.6.1, with our DFT code for the band edges and the permittivity, and pydefect 0.10.1 for the correction", "known_error": "Twenty-four acceptors' levels were 0.26 eV from measured ones on average, and mostly too deep; formation energies were 0.5 eV off for Schottky and Frenkel pairs, nearly all in halides, and a like calculation of neutral oxygen vacancies was 0.8 eV off."}, "notes": ["Charges from +1 to −1 were calculated, in a supercell of 48 atoms whose images lie 11.5 Å apart. There, at one mean-value k-point, away from Γ, VASP relaxed six defect structures with PBEsol, and then, with r²SCAN, the best at each charge that the defect held. A relaxation stops, often at its first step in the second functional, once it is predicted to gain under 4 meV more in the first or 8 meV in the second, and that gain is counted. One that runs out of steps may have up to 50 meV left. The size correction (after Kumagai and Oba) uses a static permittivity of 19 to 21 by axis.", "Only the nearest neighbours are listed, so longer bonds may be left out.", "The remaining notes are on the crystal's structure and ground state.", "A real form can lie above another if it is made at high pressure or temperature. DFT can also misrank two forms, as r²SCAN puts rutile above anatase, and hcp Co above bcc."], "caution": "Some of these results are doubtful; see the notes after them.", "values": {"host_band_gap_eV": 0.42, "stable_charges": [0, -1], "transition_levels": [{"charges": "0/-1", "above_valence_band_eV": 0.01, "below_conduction_band_eV": 0.41, "kind": "shallow acceptor"}], "formation_energy_with_fermi_level_at_valence_band_top_eV": {"0": 0.11, "-1": 0.11}, "formation_energy_with_fermi_level_in_mid_gap_eV": -0.1, "growth_for_these_energies": {"favours_the_defect": "most", "chemical_potentials_from_elements_at_0_K_eV": {"Sn": 0.0, "Sb": -0.71}, "in_equilibrium_with": ["solid CaAgSn (structure by analogy)"]}}, "structure": {"cell": {"a": 7.713, "b": 4.586, "c": 8.47}, "sites": [["Ca", "4c", 0.0223, 0.25, 0.1932], ["Ag", "4c", 0.1382, 0.25, 0.5634], ["Sb", "4c", 0.2566, 0.25, 0.8847]], "relaxed_in": "r²SCAN", "starting_structure": "a measured one from the Crystallography Open Database"}, "ground_state": {"method": "r²SCAN", "program": "our DFT code", "energy_above_hull_meV_per_atom": 7, "magnetic_order": "none"}, "notes_on_the_results": {"notes": ["Aligned by the mean electrostatic potential, HSE06's valence-band top lies 0.16 eV below r²SCAN's, and its conduction-band bottom 0.09 eV above r²SCAN's, whose gap is 0.16 eV with the supercell's settings. These values leave out spin–orbit coupling, which narrows the ground state's gap by 0.07 eV. Unless it is said below, a deep level stays put while those edges move, so its depth changes by that edge's shift.", "The level (0/−1) is shallow: no deeper state of its hole was found by a search that began in PBEsol, and a hydrogen-like model with a calculated band mass of 0.17 free-electron masses binds it by under 0.01 eV.", "At a charge of −1, it has 4 Ag at 2.77 to 2.90 Å and 5 Ca at 3.16 to 3.29 Å, where Sb had 4 Ag at 2.87 to 2.98 Å and 5 Ca at 3.18 to 3.29 Å.", "With the Fermi level at the valence-band top, the formation energy is 1.10 eV at a charge of +1. By these runs that charge is never stable, and in a larger cell the defect may not keep it.", "With the Fermi level less than 0.31 eV below the conduction-band bottom its energy is below zero, so it would form until it had pushed the Fermi level back.", "The remaining notes are on the crystal's structure and ground state.", "The crystal lies 7 meV per atom above another structure of this formula, one built by analogy with a form of CaAgAs, in space group P-62m.", "In r²SCAN, a gap as narrow as this crystal's is often half the real one, or less."]}, "run_times": {"this_property": ["Our DFT code, r²SCAN single point (12 atoms, 45 k-points): 9 s on 4 vCPUs (AMD EPYC).", "Our DFT code, HSE06 single point with band energies, 4 runs (12 atoms, 54 k-points): from 2.4 min (bands at 4 k-points) to 4.7 min (bands at 13 k-points) on 16 vCPUs (AMD EPYC), summing to 13 min.", "Our DFT code, r²SCAN single point with band energies (12 atoms, 72 k-points, bands at 4 k-points): 13 s on 4 vCPUs (AMD EPYC).", "Our DFT code, r²SCAN DFPT Γ-point phonons, permittivity and Born charges with their ground state (12 atoms, 144 k-points, further k-points of its own for the field's response): 4.0 min on 16 vCPUs (AMD EPYC).", "pydefect, finite-size charge corrections, 6 runs: 3 s each on 4 vCPUs (AMD EPYC), summing to 18 s.", "Its runs, timed or not, include those on the perfect crystal, and any on an element, but not those behind its hull of competing phases."]}}